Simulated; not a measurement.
{"material": "Si₀.₇₁₈₇₅Ge₀.₂₈₁₂₅/Si₀.₈₇₅Ge₀.₁₂₅ on Si₀.₇₅Ge₀.₂₅(001)", "family": "junctions of silicon, germanium and tin", "design": {"substrate": "Si0.75Ge0.25", "face": "001", "first": "Si0.71875Ge0.28125", "second": "Si0.875Ge0.125"}, "junction": "Si₀.₇₁₈₇₅Ge₀.₂₈₁₂₅/Si₀.₈₇₅Ge₀.₁₂₅ on Si₀.₇₅Ge₀.₂₅(001)", "substrate": "Si0.75Ge0.25", "face": "001", "method": "VASP. Each layer is strained to the substrate's lattice and relaxed in r²SCAN+rVV10. Its band edges are HSE06's, plus the shift that spin–orbit coupling gives the valence edge in r²SCAN. A superlattice of the two, relaxed in r²SCAN, lines them up. An alloy's conduction edge is the centre of its lowest unfolded valley. Its valence edge comes from the centre of its cell's three top levels, split again by the standard three-band formula, with its parents' calculated splitting under this strain and the cell's own strength of spin–orbit coupling.", "check_against_measurements": {"summary": "Against 19 measured junctions on (001), the barrier for holes missed by 0.10 eV on average, which passed narrowly. Most were measured by only one laboratory each, 17 have pure silicon as one side, and only three differ in tin, by up to 10%. The four barriers for electrons all join silicon to alloys with at most 35% germanium, so those in germanium-rich or tin alloys are unchecked, as are junctions of germanium with its tin alloys, the (110) face and the gaps.", "properties": {"barrier for holes": {"bar": "met", "least_change_taken_as_resolved": "0.2 eV"}, "barrier for electrons": {"bar": "missed, with only four measured junctions against the six needed, though those were 0.05 eV off on average", "least_change_taken_as_resolved": "0.2 eV"}}}, "limits": "The atoms are at rest and the interfaces abrupt. Each layer is taken as coherent and uniform, whether or not it could be grown so. This method's gaps are mostly too small, by up to about 0.3 eV in cubic III–V compounds, 0.5 in cubic II–VI ones and 0.9 in ZnO, so it can close a narrow gap that is really open. Against the centre of the top levels in cells of 256 atoms, in r²SCAN without spin–orbit coupling, an alloy's valence edge was mostly within 0.04 eV, but up to 0.12 too low in alloys of very unlike anions, whose highest, partly localised level lay up to 0.18 above it. The small cell also mixes the valleys, so the conduction edge can lie 0.3 eV above the cell's lowest level, and is then uncertain by about 0.1.", "definition": "A barrier is the step in energy that a carrier meets in passing from the first layer into the second, as the mean of the superlattice's two interfaces. For electrons it is the second layer's conduction edge less the first's, and for holes the first layer's valence edge less the second's.", "barriers_eV": {"HSE06": {"electrons": -0.13, "holes": 0.084}, "HSE06 with spin–orbit coupling": {"electrons": -0.13, "holes": 0.111}}, "alignment_as_calculated": "of type II, with electrons in the second layer and holes in the first, whose edges lie 0.89 eV apart, though its smaller barrier is near enough to zero for the method's error to change the type", "first_layer": {"material": "Si0.71875Ge0.28125", "cell": "one special quasirandom structure of 32 atoms", "unstrained_a_by_Vegards_law_A": 5.493, "mean_strain_in_plane_percent": -0.13, "strain_along_growth_axis_percent": -0.11, "mean_tensile_stress_in_plane_GPa": -0.0, "mean_bond_lengths_A": {"Ge–Ge": 2.422, "Si–Ge": 2.393, "Si–Si": 2.355}, "band_gap_eV": {"HSE06": 1.058, "HSE06 with spin–orbit coupling": 1.016}, "HSE06_valleys_above_conduction_edge_eV": {"Δ": [0.02, 0.02, 0.0], "X": [0.13, 0.12, 0.08], "L": [0.75, 0.75, 0.74, 0.75], "Γ": [2.05]}, "splitting_of_top_two_valence_bands_from_its_parents_under_this_strain_eV": 0.012, "small_cells_own_highest_level_above_the_valence_edge_eV": 0.0, "structure_before_relaxing": {"cell_A": [[7.758, 0.0, 0.0], [0.0, 7.758, 0.0], [0.0, 0.0, 10.999]], "symbols": ["Si", "Si", "Si", "Si", "Ge", "Si", "Si", "Ge", "Si", "Si", "Si", "Si", "Si", "Ge", "Si", "Si", "Ge", "Si", "Si", "Si", "Ge", "Ge", "Ge", "Si", "Si", "Si", "Ge", "Si", "Si", "Si", "Ge", "Si"], "positions_A": [[0.0, 0.0, 0.687], [1.94, 0.0, 2.062], [1.94, 1.94, 3.437], [0.0, 1.94, 4.812], [0.0, 0.0, 6.187], [1.94, 0.0, 7.562], [1.94, 1.94, 8.937], [0.0, 1.94, 10.312], [0.0, 3.879, 0.687], [1.94, 3.879, 2.062], [1.94, 5.819, 3.437], [0.0, 5.819, 4.812], [0.0, 3.879, 6.187], [1.94, 3.879, 7.562], [1.94, 5.819, 8.937], [0.0, 5.819, 10.312], [3.879, 0.0, 0.687], [5.819, 0.0, 2.062], [5.819, 1.94, 3.437], [3.879, 1.94, 4.812], [3.879, 0.0, 6.187], [5.819, 0.0, 7.562], [5.819, 1.94, 8.937], [3.879, 1.94, 10.312], [3.879, 3.879, 0.687], [5.819, 3.879, 2.062], [5.819, 5.819, 3.437], [3.879, 5.819, 4.812], [3.879, 3.879, 6.187], [5.819, 3.879, 7.562], [5.819, 5.819, 8.937], [3.879, 5.819, 10.312]]}, "structure_after_relaxing": {"cell_A": [[7.758, 0.0, 0.0], [0.0, 7.758, 0.0], [0.0, 0.0, 10.974]], "symbols": ["Si", "Si", "Si", "Si", "Ge", "Si", "Si", "Ge", "Si", "Si", "Si", "Si", "Si", "Ge", "Si", "Si", "Ge", "Si", "Si", "Si", "Ge", "Ge", "Ge", "Si", "Si", "Si", "Ge", "Si", "Si", "Si", "Ge", "Si"], "positions_A": [[0.007, -0.021, 0.718], [1.919, -0.003, 2.094], [1.936, 1.954, 3.419], [0.004, 1.968, 4.771], [0.039, 0.004, 6.148], [1.944, -0.0, 7.587], [1.96, 1.928, 8.921], [0.03, 1.943, 10.32], [0.014, 3.899, 0.716], [1.941, 3.882, 2.063], [1.939, 5.804, 3.425], [0.027, 5.791, 4.791], [-0.012, 3.876, 6.147], [1.94, 3.879, 7.539], [1.937, 5.831, 8.943], [0.025, 5.815, 10.325], [3.872, 0.003, 0.697], [5.839, 0.02, 2.063], [5.823, 1.947, 3.417], [3.875, 1.964, 4.764], [3.841, -0.0, 6.141], [5.815, -0.005, 7.539], [5.797, 1.977, 8.92], [3.85, 1.967, 10.298], [3.864, 3.877, 0.695], [5.816, 3.859, 2.032], [5.819, 5.812, 3.424], [3.852, 5.794, 4.785], [3.892, 3.879, 6.141], [5.819, 3.884, 7.492], [5.822, 5.781, 8.943], [3.855, 5.792, 10.304]]}}, "second_layer": {"material": "Si0.875Ge0.125", "cell": "one special quasirandom structure of 32 atoms", "unstrained_a_by_Vegards_law_A": 5.459, "mean_strain_in_plane_percent": 0.49, "strain_along_growth_axis_percent": -0.5, "mean_tensile_stress_in_plane_GPa": 1.0, "mean_bond_lengths_A": {"Ge–Ge": 2.432, "Si–Ge": 2.392, "Si–Si": 2.36}, "band_gap_eV": {"HSE06": 1.011, "HSE06 with spin–orbit coupling": 0.997}, "HSE06_valleys_above_conduction_edge_eV": {"Δ": [0.09, 0.1, 0.0], "X": [0.19, 0.22, 0.1], "L": [0.96, 0.95, 0.96, 0.95], "Γ": [2.16]}, "splitting_of_top_two_valence_bands_from_its_parents_under_this_strain_eV": 0.05, "small_cells_own_highest_level_above_the_valence_edge_eV": 0.004, "structure_before_relaxing": {"cell_A": [[7.758, 0.0, 0.0], [0.0, 7.758, 0.0], [0.0, 0.0, 10.867]], "symbols": ["Si", "Si", "Si", "Si", "Si", "Si", "Si", "Si", "Si", "Si", "Si", "Si", "Si", "Si", "Si", "Si", "Si", "Si", "Si", "Ge", "Si", "Ge", "Si", "Ge", "Si", "Si", "Si", "Si", "Si", "Si", "Ge", "Si"], "positions_A": [[0.0, 0.0, 0.679], [1.94, 0.0, 2.038], [1.94, 1.94, 3.396], [0.0, 1.94, 4.755], [0.0, 0.0, 6.113], [1.94, 0.0, 7.471], [1.94, 1.94, 8.83], [0.0, 1.94, 10.188], [0.0, 3.879, 0.679], [1.94, 3.879, 2.038], [1.94, 5.819, 3.396], [0.0, 5.819, 4.755], [0.0, 3.879, 6.113], [1.94, 3.879, 7.471], [1.94, 5.819, 8.83], [0.0, 5.819, 10.188], [3.879, 0.0, 0.679], [5.819, 0.0, 2.038], [5.819, 1.94, 3.396], [3.879, 1.94, 4.755], [3.879, 0.0, 6.113], [5.819, 0.0, 7.471], [5.819, 1.94, 8.83], [3.879, 1.94, 10.188], [3.879, 3.879, 0.679], [5.819, 3.879, 2.038], [5.819, 5.819, 3.396], [3.879, 5.819, 4.755], [3.879, 3.879, 6.113], [5.819, 3.879, 7.471], [5.819, 5.819, 8.83], [3.879, 5.819, 10.188]]}, "structure_after_relaxing": {"cell_A": [[7.758, 0.0, 0.0], [0.0, 7.758, 0.0], [0.0, 0.0, 10.864]], "symbols": ["Si", "Si", "Si", "Si", "Si", "Si", "Si", "Si", "Si", "Si", "Si", "Si", "Si", "Si", "Si", "Si", "Si", "Si", "Si", "Ge", "Si", "Ge", "Si", "Ge", "Si", "Si", "Si", "Si", "Si", "Si", "Ge", "Si"], "positions_A": [[0.004, -0.0, 0.677], [1.932, -0.004, 2.042], [1.916, 1.943, 3.37], [0.007, 1.943, 4.741], [0.028, -0.001, 6.08], [1.932, -0.007, 7.469], [1.916, 1.94, 8.806], [0.004, 1.944, 10.187], [0.007, 3.88, 0.683], [1.932, 3.883, 2.042], [1.935, 5.815, 3.396], [0.004, 5.815, 4.748], [0.004, 3.879, 6.101], [1.933, 3.886, 7.47], [1.935, 5.818, 8.833], [0.028, 5.816, 10.209], [3.875, -0.02, 0.704], [5.826, -0.007, 2.037], [5.843, 1.939, 3.374], [3.872, 1.943, 4.742], [3.851, -0.021, 6.106], [5.826, 0.018, 7.447], [5.843, 1.964, 8.826], [3.876, 1.944, 10.189], [3.872, 3.9, 0.709], [5.826, 3.887, 2.037], [5.823, 5.819, 3.401], [3.875, 5.815, 4.75], [3.875, 3.898, 6.127], [5.826, 3.862, 7.45], [5.822, 5.793, 8.855], [3.851, 5.816, 10.212]]}}, "superlattice_before_relaxing": {"cell_A": [[7.758, 0.0, 0.0], [0.0, 7.758, 0.0], [0.0, 0.0, 32.757]], "symbols": ["Si", "Si", "Si", "Si", "Ge", "Si", "Si", "Ge", "Si", "Si", "Si", "Si", "Si", "Ge", "Si", "Si", "Ge", "Si", "Si", "Si", "Ge", "Ge", "Ge", "Si", "Si", "Si", "Ge", "Si", "Si", "Si", "Ge", "Si", "Si", "Si", "Si", "Si", "Si", "Si", "Si", "Si", "Ge", "Si", "Si", "Si", "Si", "Si", "Ge", "Si", "Si", "Si", "Si", "Si", "Si", "Si", "Si", "Si", "Si", "Si", "Si", "Si", "Si", "Si", "Si", "Si", "Si", "Si", "Si", "Ge", "Si", "Ge", "Si", "Ge", "Si", "Si", "Si", "Si", "Si", "Si", "Ge", "Si", "Si", "Si", "Si", "Si", "Si", "Si", "Si", "Si", "Si", "Si", "Si", "Ge", "Si", "Si", "Si", "Si"], "positions_A": [[0.007, 7.738, 0.718], [1.919, 7.755, 2.094], [1.936, 1.954, 3.419], [0.004, 1.968, 4.771], [0.039, 0.004, 6.148], [1.944, 7.758, 7.587], [1.96, 1.928, 8.921], [0.03, 1.943, 10.32], [0.014, 3.899, 0.716], [1.941, 3.882, 2.063], [1.939, 5.804, 3.425], [0.027, 5.791, 4.791], [7.746, 3.876, 6.147], [1.94, 3.879, 7.539], [1.937, 5.831, 8.943], [0.025, 5.815, 10.325], [3.872, 0.003, 0.697], [5.839, 0.02, 2.063], [5.823, 1.947, 3.417], [3.875, 1.964, 4.764], [3.841, 7.758, 6.141], [5.815, 7.754, 7.539], [5.797, 1.977, 8.92], [3.85, 1.967, 10.298], [3.864, 3.877, 0.695], [5.816, 3.859, 2.032], [5.819, 5.812, 3.424], [3.852, 5.794, 4.785], [3.892, 3.879, 6.141], [5.819, 3.884, 7.492], [5.822, 5.781, 8.943], [3.855, 5.792, 10.304], [0.007, 7.738, 11.692], [1.919, 7.755, 13.068], [1.936, 1.954, 14.393], [0.004, 1.968, 15.745], [0.014, 3.899, 11.69], [1.941, 3.882, 13.037], [1.939, 5.804, 14.399], [0.027, 5.791, 15.765], [3.872, 0.003, 11.671], [5.839, 0.02, 13.037], [5.823, 1.947, 14.391], [3.875, 1.964, 15.738], [3.864, 3.877, 11.669], [5.816, 3.859, 13.005], [5.819, 5.812, 14.398], [3.852, 5.794, 15.759], [0.004, 7.758, 17.138], [1.932, 7.755, 18.503], [1.916, 1.943, 19.83], [0.007, 1.943, 21.202], [0.028, 7.758, 22.541], [1.932, 7.752, 23.93], [1.916, 1.94, 25.267], [0.004, 1.944, 26.648], [0.007, 3.88, 17.144], [1.932, 3.883, 18.503], [1.935, 5.815, 19.857], [0.004, 5.815, 21.209], [0.004, 3.879, 22.562], [1.933, 3.886, 23.931], [1.935, 5.818, 25.294], [0.028, 5.816, 26.67], [3.875, 7.739, 17.165], [5.826, 7.751, 18.497], [5.843, 1.939, 19.835], [3.872, 1.943, 21.203], [3.851, 7.738, 22.567], [5.826, 0.018, 23.908], [5.843, 1.964, 25.286], [3.876, 1.944, 26.65], [3.872, 3.9, 17.17], [5.826, 3.887, 18.498], [5.823, 5.819, 19.862], [3.875, 5.815, 21.211], [3.875, 3.898, 22.588], [5.826, 3.862, 23.91], [5.822, 5.793, 25.316], [3.851, 5.816, 26.672], [0.004, 7.758, 28.002], [1.932, 7.755, 29.366], [1.916, 1.943, 30.694], [0.007, 1.943, 32.066], [0.007, 3.88, 28.008], [1.932, 3.883, 29.367], [1.935, 5.815, 30.721], [0.004, 5.815, 32.073], [3.875, 7.739, 28.028], [5.826, 7.751, 29.361], [5.843, 1.939, 30.699], [3.872, 1.943, 32.067], [3.872, 3.9, 28.034], [5.826, 3.887, 29.362], [5.823, 5.819, 30.726], [3.875, 5.815, 32.075]]}, "superlattice_after_relaxing": {"cell_A": [[7.758, 0.0, 0.0], [0.0, 7.758, 0.0], [0.0, 0.0, 32.757]], "symbols": ["Si", "Si", "Si", "Si", "Ge", "Si", "Si", "Ge", "Si", "Si", "Si", "Si", "Si", "Ge", "Si", "Si", "Ge", "Si", "Si", "Si", "Ge", "Ge", "Ge", "Si", "Si", "Si", "Ge", "Si", "Si", "Si", "Ge", "Si", "Si", "Si", "Si", "Si", "Si", "Si", "Si", "Si", "Ge", "Si", "Si", "Si", "Si", "Si", "Ge", "Si", "Si", "Si", "Si", "Si", "Si", "Si", "Si", "Si", "Si", "Si", "Si", "Si", "Si", "Si", "Si", "Si", "Si", "Si", "Si", "Ge", "Si", "Ge", "Si", "Ge", "Si", "Si", "Si", "Si", "Si", "Si", "Ge", "Si", "Si", "Si", "Si", "Si", "Si", "Si", "Si", "Si", "Si", "Si", "Si", "Ge", "Si", "Si", "Si", "Si"], "positions_A": [[0.003, 7.765, 0.694], [1.91, 7.758, 2.086], [1.936, 1.959, 3.408], [0.007, 1.97, 4.769], [0.042, 0.006, 6.153], [1.946, 7.758, 7.596], [1.962, 1.929, 8.931], [0.032, 1.946, 10.334], [-0.002, 3.873, 0.678], [1.934, 3.881, 2.034], [1.928, 5.8, 3.411], [0.032, 5.79, 4.799], [7.748, 3.875, 6.152], [1.942, 3.88, 7.545], [1.938, 5.83, 8.954], [0.027, 5.812, 10.34], [3.877, -0.022, 0.714], [5.848, 0.023, 2.065], [5.823, 1.948, 3.42], [3.872, 1.966, 4.762], [3.838, 7.756, 6.139], [5.814, 7.754, 7.544], [5.796, 1.981, 8.929], [3.849, 1.971, 10.312], [3.881, 3.9, 0.697], [5.824, 3.859, 2.034], [5.831, 5.813, 3.426], [3.848, 5.793, 4.772], [3.89, 3.882, 6.139], [5.818, 3.885, 7.494], [5.822, 5.778, 8.954], [3.853, 5.789, 10.318], [0.007, 7.737, 11.705], [1.92, 7.755, 13.08], [1.935, 1.939, 14.423], [-0.004, 1.943, 15.774], [0.018, 3.901, 11.716], [1.943, 3.882, 13.076], [1.943, 5.819, 14.431], [0.02, 5.815, 15.786], [3.872, 0.004, 11.681], [5.838, 0.02, 13.048], [5.823, 1.944, 14.406], [3.883, 1.937, 15.765], [3.859, 3.876, 11.692], [5.814, 3.859, 13.025], [5.815, 5.815, 14.414], [3.859, 5.821, 15.799], [0.0, 7.756, 17.124], [1.935, 7.759, 18.481], [1.914, 1.944, 19.813], [0.008, 1.943, 21.19], [0.029, 7.754, 22.526], [1.932, 7.751, 23.92], [1.916, 1.94, 25.259], [0.005, 1.943, 26.643], [-0.001, 3.881, 17.129], [1.937, 3.878, 18.473], [1.941, 5.813, 19.831], [0.005, 5.814, 21.185], [0.005, 3.881, 22.548], [1.932, 3.886, 23.921], [1.936, 5.818, 25.287], [0.029, 5.816, 26.666], [3.879, 7.765, 17.135], [5.823, 7.755, 18.482], [5.843, 1.939, 19.825], [3.871, 1.942, 21.19], [3.85, 7.737, 22.554], [5.825, 0.017, 23.898], [5.843, 1.964, 25.28], [3.874, 1.944, 26.649], [3.88, 3.872, 17.129], [5.821, 3.881, 18.483], [5.816, 5.818, 19.843], [3.874, 5.814, 21.197], [3.875, 3.899, 22.576], [5.826, 3.863, 23.901], [5.821, 5.792, 25.311], [3.849, 5.814, 26.673], [0.004, 7.758, 28.001], [1.931, 7.754, 29.371], [1.91, 1.939, 30.704], [0.0, 1.937, 32.08], [0.01, 3.881, 28.002], [1.925, 3.883, 29.377], [1.929, 5.818, 30.735], [-0.003, 5.822, 32.099], [3.874, 7.738, 28.03], [5.827, 7.75, 29.362], [5.848, 1.94, 30.696], [3.878, 1.962, 32.058], [3.869, 3.9, 28.041], [5.833, 3.888, 29.359], [5.829, 5.818, 30.728], [3.882, 5.798, 32.068]]}, "run_times": ["r²SCAN+rVV10 relaxation of a strained layer in VASP, 2 runs (32 atoms): 806 to 1,243 s each on 16 vCPUs (AMD EPYC).", "r²SCAN and HSE06 levels of a strained layer in VASP, 2 runs (32 atoms): 477 to 1,181 s each on 16 vCPUs (AMD EPYC).", "r²SCAN levels of a strained layer, without and with spin–orbit coupling, in VASP, 2 runs (32 atoms): 188 to 587 s each on 16 vCPUs (AMD EPYC).", "r²SCAN relaxation of the superlattice in VASP (96 atoms): 529 s on 60 vCPUs (AMD EPYC)."]}